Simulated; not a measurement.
{"formula": "SnW2O8", "space_group": "P2/c", "property": "effective masses", "method": {"name": "r²SCAN without spin–orbit coupling or phonons, as the bare bands' conductivity masses, averaged over each edge's carriers at 300 K", "program": "The DFT code and BoltzTraP2 26.3.1", "known_error": "We have no test on bands as narrow as its holes', whose masses depend strongly on the functional, and whose real carriers often hop as small polarons, while in our tests the electrons' masses of 12 semiconductors were 8% off HSE06's."}, "notes": ["A carrier's mass is the harmonic mean over directions.", "The distance to the next band is the least at one k-point, among the states within 0.1 eV of the edge.", "Coordinates of k are in the reciprocal axes of the conventional cell.", "The remaining notes are on the crystal's structure and ground state.", "In a wide-gap oxide of Ti, V, Nb, Ta, Mo or W, the gap in r²SCAN is typically 0 to 15% below the measured edge of absorption, by our tests."], "values": {"electron_mass_mₑ": 0.92, "electron_masses_by_direction_mₑ": {"at 7° from a": 0.84, "along b": 0.93, "at 7° from the normal to the ab plane": 1.0}, "electron_density_of_states_mass_mₑ": 0.89, "effective_density_of_conduction_states_at_300_K_per_cm3": 2.1e+19, "conduction_bottom_at": "zone-boundary point k = (0.5, 0, 0)", "distance_to_the_next_conduction_band_eV": 0.57, "hole_mass_mₑ": 7.0, "hole_masses_by_direction_mₑ": {"along b": 4.8, "at 11° from [10−1]": 7.4, "at 30° from the normal to the bc plane": 12}, "hole_density_of_states_mass_mₑ": 11, "effective_density_of_valence_states_at_300_K_per_cm3": 9.1e+20, "valence_top_at": "Γ", "distance_to_the_next_valence_band_eV": 0.0}, "structure": {"cell": {"a": 4.945, "b": 5.819, "c": 10.592, "beta": 117.32}, "sites": [["Sn", "2e", 0, 0.1704, 0.25], ["W", "4g", 0.2228, 0.3216, 0.9844], ["O", "4g", 0.1675, 0.3926, 0.6118], ["O", "4g", 0.2199, 0.157, 0.129], ["O", "4g", 0.2574, 0.0999, 0.8769], ["O", "4g", 0.3194, 0.3963, 0.3948]], "relaxed_in": "r²SCAN", "starting_structure": "a calculated one from the Alexandria database"}, "ground_state": {"method": "r²SCAN", "program": "dft", "energy_above_hull_meV_per_atom": 67, "magnetic_order": "none"}, "run_times": {"this_property": ["r²SCAN single point with band energies, 5 runs (22 atoms, 36 k-points): from 12 s (bands at 57 k-points) to 22 s (bands at 289 k-points) on 16 vCPUs (AMD EPYC), summing to 88 s.", "BoltzTraP2, band interpolation and Boltzmann transport (22 atoms, 8 bands, 567 irreducible k-points): 7 s on 4 vCPUs (AMD EPYC).", "Together these used 24 vCPU-minutes."]}}